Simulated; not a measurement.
{"formula": "Zn3Te2Se", "space_group": "Cc", "property": "Seebeck coefficient against doping and temperature", "of": {"carriers": "holes"}, "method": {"name": "Boltzmann equation at a constant relaxation time, on HSE06's bands with spin–orbit coupling, as our own script fitted them to its levels and r²SCAN's", "program": "The DFT code and BoltzTraP2 26.3.1"}, "notes": ["BoltzTraP2 interpolated the bands from 194 k-points that symmetry leaves distinct, and misses further points near the edges by about 1 meV.", "Each mass is that of one parabolic band with as many holes and the same conductivity or Seebeck coefficient.", "The values without an axis are for grains of all orientations side by side. In so low a symmetry the axes are the conductivity's principal ones, which are found anew at each doping and temperature.", "While one sign of carrier conducts, the coefficient depends on how the relaxation time changes with energy, and not on its length. The second set of values has scattering in proportion to the density of states, which in doped crystals missed measurements by more, nearly always falling short, and sometimes had the wrong sign.", "The highest power factor is sought among the dopings of 10¹⁷ to 10²¹ per cm³ that give the coefficient the carriers' own sign, and leave the Fermi level within 0.5 eV of the gap.", "Doping only moves the Fermi level in the static crystal's bands, which is crude at 10²¹ per cm³. Phonon drag and polarons are left out, and whether the crystal can be so doped or so heated isn't calculated.", "The remaining notes are on the crystal's structure and ground state.", "The gap in r²SCAN+rVV10 is typically 20 to 30% too narrow, by our tests.", "With spin–orbit coupling a gap in r²SCAN+rVV10 is usually too narrow, so it needn't be nearer the real one than the gap without."], "caution": "Some of these results are doubtful; see the notes after them.", "values": {"net_doping_per_cm3": [1e+18, 1e+19, 1e+20, 1e+21], "seebeck_coefficient_microvolt_per_K": {"300 K": [448, 262, 112, 32], "600 K": [564, 368, 186, 62], "900 K": [625, 428, 238, 87]}, "seebeck_coefficient_with_scattering_by_density_of_states_microvolt_per_K": {"300 K": [340, 167, 68, 8], "600 K": [475, 283, 123, 18], "900 K": [544, 348, 168, 32]}, "seebeck_coefficient_by_axis_microvolt_per_K": {"best conducting": {"300 K": [426, 243, 106, 33], "600 K": [552, 356, 181, 62], "900 K": [619, 422, 234, 88]}, "second": {"300 K": [458, 272, 116, 34], "600 K": [571, 375, 191, 67], "900 K": [632, 435, 244, 95]}, "third": {"300 K": [479, 286, 117, 28], "600 K": [574, 377, 189, 54], "900 K": [627, 430, 237, 78]}}, "conductivity_over_relaxation_time_1e18_per_ohm_m_s": {"300 K": [0.052, 0.51, 4.7, 38], "600 K": [0.047, 0.47, 4.5, 37], "900 K": [0.044, 0.44, 4.2, 35]}, "conductivity_over_relaxation_time_by_axis_1e18_per_ohm_m_s": {"best conducting": {"300 K": [0.077, 0.71, 5.8, 44], "600 K": [0.06, 0.59, 5.5, 43], "900 K": [0.053, 0.53, 5.1, 41]}, "second": {"300 K": [0.043, 0.42, 4.2, 36], "600 K": [0.041, 0.41, 4.1, 35], "900 K": [0.04, 0.4, 3.9, 34]}, "third": {"300 K": [0.038, 0.39, 4.2, 33], "600 K": [0.04, 0.4, 4.0, 32], "900 K": [0.038, 0.38, 3.8, 29]}}, "fermi_level_below_the_valence_band_top_eV": {"300 K": [-0.06, 0.01, 0.1, 0.37], "600 K": [-0.19, -0.07, 0.07, 0.36], "900 K": [-0.35, -0.17, 0.03, 0.34]}, "conductivity_mass_in_electron_masses": {"300 K": [0.54, 0.56, 0.6, 0.75], "600 K": [0.6, 0.6, 0.62, 0.77], "900 K": [0.64, 0.65, 0.66, 0.82]}, "seebeck_mass_in_electron_masses": {"300 K": [0.7, 0.75, 0.89, 1.1], "600 K": [0.86, 0.87, 0.92, 1.0], "900 K": [0.93, 0.93, 0.95, 1.0]}, "highest_power_factor_over_relaxation_time_1e10_W_per_m_K2_s": {"300 K": 6.0, "600 K": 17, "900 K": 31}, "doping_at_that_power_factor_per_cm3": {"300 K": 1e+20, "600 K": 2e+20, "900 K": 4e+20}, "seebeck_coefficient_at_that_power_factor_microvolt_per_K": {"300 K": 112, "600 K": 128, "900 K": 140}, "gap_of_these_bands_eV": 1.99}, "structure": {"cell": {"a": 7.269, "b": 12.589, "c": 7.265, "beta": 109.43}, "sites": [["Zn", "4a", 0, 0.0751, 0], ["Zn", "4a", 0.0044, 0.2396, 0.5187], ["Zn", "4a", 0.0268, 0.4165, 0.0199], ["Te", "4a", 0.3847, 0.0846, 0.1374], ["Te", "4a", 0.3854, 0.253, 0.6371], ["Se", "4a", 0.3853, 0.42, 0.1382]], "relaxed_in": "r²SCAN+rVV10", "starting_structure": "a calculated one from the Alexandria database"}, "ground_state": {"method": "r²SCAN+rVV10", "program": "dft", "energy_above_hull_meV_per_atom": 13, "magnetic_order": "none"}, "notes_on_the_results": {"notes": ["The bands are r²SCAN's, corrected by a fit to HSE06's own levels at 38 k-points. Near the edges the fit misses a point that is left out of it by about 2 meV, on average.", "The bands have a gap of 1.99 eV, against a gap of 1.54 eV in r²SCAN with spin–orbit coupling.", "Within 0.3 eV of their top, the valence bands have maxima at Γ (one valley) and at Γ (one valley, 0.05 eV lower)."], "on_the_method": {"known_error": "In our only tests with gaps over 1 eV in r²SCAN, on three oxides and TiCoSb, whose gaps reach 2.2 eV, it fell short of all 14 measured coefficients, typically by a third."}}, "run_times": {"this_property": ["r²SCAN single point, 2 runs (12 atoms): 22 s (5×5×5 k-mesh) and 29 s (36 k-points) on 4 vCPUs.", "r²SCAN single point with band energies, 2 runs (12 atoms, 36 k-points): 11 s (bands at 83 k-points) and 11 s (bands at 19 k-points) on 16 vCPUs (AMD EPYC).", "r²SCAN+SOC single point with band energies, 8 runs (12 atoms, 36 k-points): from 16 s (bands at 8 k-points) to 62 s (bands at 55 k-points) on 16 vCPUs, summing to 4.9 min.", "Gaussian-process model of a hybrid's correction to the bands, 3 runs: 2 s each on 4 vCPUs (AMD EPYC), summing to 6 s.", "HSE06+SOC single point with band energies, 4 runs (12 atoms, 18 k-points, light settings): from 99 s (bands at 6 k-points) to 3.5 min (bands at 9 k-points) on 32 vCPUs, summing to 11 min.", "BoltzTraP2, band interpolation and Boltzmann transport (12 atoms, 14 bands, 194 irreducible k-points): 23 s on 4 vCPUs (AMD EPYC).", "BoltzTraP2, band interpolation and search for valleys (12 atoms, 14 bands, 194 irreducible k-points): 13 s on 4 vCPUs (AMD EPYC).", "Together these used 7.6 vCPU-hours."]}}